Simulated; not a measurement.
{"formula": "CsHgUBr6", "space_group": "P-31c", "property": "Bader charges", "method": {"name": "r²SCAN+U (U = 1 eV on uranium), with Bader's analysis of the density", "program": "our DFT code", "known_error": "In our tests on over 100 crystals, our DFT code's and VASP's mean charges of an element differed by 0.01 e in the median, and by about 0.3 e at most, in perchlorates, where our DFT code's match a calculation with all the electrons."}, "notes": ["A Bader charge is not an oxidation state: in a salt it's usually smaller, and in an alloy it also counts how the atoms share the space.", "Our own script averages the atoms' charges, and gives any maximum of the density on a bond between two like atoms of a non-metal or metalloid to those atoms.", "The values leave out spin–orbit coupling.", "The remaining notes are on the crystal's structure and ground state.", "The ground state's moments on uranium are the spins alone, without the orbital moments that spin–orbit coupling brings. The real moments on uranium, and their order, may be quite different, or they may vanish.", "In our tests on UO₂, CeO₂ and CeF₃, the gap in r²SCAN+U was about 1 to 3 eV too narrow (against the measured gaps in Chen and Kaltsoyannis, J. Phys. Chem. C 126, 11426, 2022; Lukens et al., Chemical Science, 2023; and Itoh et al., Journal of Luminescence, 2009).", "With spin–orbit coupling a gap in r²SCAN+U is usually too narrow, so it needn't be nearer the real one than the gap without.", "r²SCAN+U can choose the wrong magnetic order, or give one to a crystal that really has none."], "caution": "The crystal's structure or ground state is in some doubt; see the notes after the results.", "values": {"mean_charges_e": {"Cs": 0.9, "Hg": 0.06, "U": 2.29, "Br": -0.54}, "mean_basin_volumes_Å3": {"Cs": 44.1, "Hg": 44.5, "U": 18.8, "Br": 41.4}}, "structure": {"cell": {"a": 8.98, "c": 11.307}, "sites": [["Cs", "2c", "1/3", "2/3", 0.25], ["Hg", "2b", 0, 0, 0], ["U", "2d", "2/3", "1/3", 0.25], ["Br", "12i", 0.0905, 0.4168, 0.6132]], "relaxed_in": "r²SCAN+U (U = 1 eV on uranium)", "starting_structure": "a calculated one from the Alexandria database"}, "ground_state": {"method": "r²SCAN+U", "program": "our DFT code", "energy_above_hull_meV_per_atom": 132, "magnetic_order": "antiferromagnetic"}, "notes_on_the_results": {"notes": ["The basins leave out 10% of the cell, where the density is under 0.001 electrons per bohr³.", "The remaining notes are on the crystal's structure and ground state.", "The spins lie 7.7 Å or more apart and hardly couple, so they would be paramagnetic at all but the lowest temperatures.", "The ground state's band edges weren't searched for again with spin–orbit coupling, so its gap with that may be too wide."]}, "run_times": {"this_property": ["Our DFT code, r²SCAN+U single point with Bader charges (36 atoms, 48 k-points, spin-polarised): 5.9 min on 16 vCPUs (Intel Xeon)."]}}